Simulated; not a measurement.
{"formula": "VIrSi", "space_group": "P-6m2", "property": "relaxed structure and formation energy", "method": {"name": "r²SCAN", "program": "dft", "known_error": "On magnetic metals in our tests, it missed measured formation enthalpies by 0.08 eV per atom and volumes by 2% on average. Its competing phases and elements may have used any of our builds. Put on one zero, their energies agreed within 0.13 meV per atom in nine of ten, but about one magnetic run in fifty ended in another state."}, "notes": ["A learned potential took the relaxation's first steps, and DFT finished it. No distortion of lower symmetry was looked for, except any that an order of spins or orbitals brings, so the crystal may be unstable against one.", "The values with spin–orbit coupling rest on a further run, with no atom moved and the spins started along c. All the others leave it out.", "The hull is built from a list of measured and predicted phases of these elements, in the same method. Most of those were relaxed by a learned potential and then loosely by DFT, which in a few left the potential's cell as it was.", "In our tests the cohesive energies of 22 transition metals missed by 0.4 eV per atom on average, and a compound carries its elements' errors in proportion.", "The states at the Fermi level are averaged over about 0.1 eV.", "The formation energy is relative to bcc V, fcc Ir and diamond Si."], "caution": "Some of these results are doubtful; see the notes after them.", "values": {"formation_energy_eV_per_atom": -0.664, "energy_above_hull_meV_per_atom": 136, "cohesive_energy_eV_per_atom": 6.15, "band_gap_eV": 0.0, "states_at_fermi_level_per_eV_per_atom": 0.64, "unenhanced_sommerfeld_coefficient_mJ_per_K2_per_mol_of_atoms": 1.5, "density_g_per_cm3": 11.02, "volume_Å3_per_atom": 13.63, "magnetic_order": "antiferromagnetic", "kind_of_order_is_decided_in_this_method": true, "net_moment_μB_per_formula_unit": 0.0, "formation_energy_with_spin_orbit_eV_per_atom": -0.659, "band_gap_with_spin_orbit_eV": 0.0, "states_at_fermi_level_with_spin_orbit_per_eV_per_atom": 0.62, "dimensions_of_bonding": 3, "is_polar": false, "nearest_neighbours_Å": {"Ir–Si": 2.38, "V–Ir": 2.76}, "neighbours": {"V": "6 Ir at 2.76 Å, 6 Si at 2.76 Å and 2 V at 2.77 Å", "Ir": "3 Si at 2.38 Å, 6 V at 2.76 Å and 2 Ir at 2.77 Å", "Si": "3 Ir at 2.38 Å, 6 V at 2.76 Å and 2 Si at 2.77 Å"}, "lowest_mixture_of_other_formulas": [{"formula": "IrSi", "space_group": "Pnma", "share_of_atoms": 0.444, "formation_energy_eV_per_atom": -0.731, "structure_is_from": "the Materials Project"}, {"formula": "V5IrSi2", "space_group": "P-4m2", "share_of_atoms": 0.444, "formation_energy_eV_per_atom": -0.648, "structure_is_from": "our own calculations"}, {"formula": "VIr", "space_group": "Cmmm", "share_of_atoms": 0.111, "formation_energy_eV_per_atom": -0.605, "structure_is_from": "the Materials Project"}], "energy_above_that_mixture_meV_per_atom": 17}, "structure": {"cell": {"a": 4.126, "c": 2.773}, "sites": [["V", "1a", 0, 0, 0], ["Ir", "1d", "1/3", "2/3", 0.5], ["Si", "1f", "2/3", "1/3", 0.5]], "relaxed_in": "r²SCAN", "before_relaxation": {"source": "a calculated one from the Alexandria database", "space_group": "P-6m2", "cell": {"a": 4.14, "c": 2.766}, "sites": [["V", "1a", 0, 0, 0], ["Ir", "1d", "1/3", "2/3", 0.5], ["Si", "1f", "2/3", "1/3", 0.5]]}}, "notes_on_the_results": {"notes": ["The crystal lies 136 meV per atom above another structure of this formula, one built by analogy with a form of MnIrSi, in space group Pnma. That structure has a formation energy of −0.799 eV per atom and 14.0 Å³ per atom, and is listed with 12 atoms in its primitive cell. On its own mesh of k-points, that structure's gap is zero in r²SCAN.", "Only some starts reach its moments, and DFT often gives such a metal moments that the real one lacks, so this one's may not be real."]}, "run_times": {"relaxation_and_ground_state": ["The learned potential PET-OMat, first guess at the structure, which DFT may not use (3 atoms): 11 s on 4 vCPUs (Intel Xeon).", "r²SCAN single point, 13 runs: from 4 s (3 atoms, 1,300 k-points, light settings) to 18 s (6 atoms, 650 k-points, spin-polarised, light settings) on 4 vCPUs (AMD EPYC), summing to 1.8 min.", "r²SCAN relaxation, 4 runs: from 9 s (3 atoms, 1,053 k-points, 5 steps) to 22 s (3 atoms, 6,144 k-points, 5 steps) on 4 vCPUs, summing to 61 s.", "r²SCAN single point with band energies (6 atoms, 1,296 k-points, bands at 218 k-points, spin-polarised): 14 s on 16 vCPUs (AMD EPYC).", "r²SCAN single point with density of states (6 atoms, 294 k-points, 2,352-point k-mesh for the density of states, spin-polarised): 18 s on 4 vCPUs (AMD EPYC).", "r²SCAN+SOC single point with density of states (6 atoms, 294 k-points, 2,352-point k-mesh for the density of states): 14 s on 16 vCPUs (AMD EPYC).", "Together these used 21 vCPU-minutes."]}}